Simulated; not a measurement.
{"formula": "CaBi2Se4", "space_group": "Cmcm", "property": "orbital make-up of the electronic states", "method": {"name": "r²SCAN+rVV10, with Löwdin's projections of the states", "program": "our DFT code", "known_error": "In our tests on 61 crystals, our DFT code and VASP agreed within 0.05 eV on a centre and 1 point on a share nine times in ten, but another choice of orbitals often changes a share by 10 to 60% of itself, and typically moves a centre by 0.1 eV, or by 0.3 for an early metal's d and 0.7 for a metal's p."}, "notes": ["Our DFT code projects the states on free atoms' orbitals, made orthogonal by Löwdin's method, and our own script averages over energy, so counts and shares are approximate.", "A shell's centre is the mean energy of the middle 80% of its filled states, over all its element's atoms, and its marks are the means around their 10% and 90% points. Its count includes its share of the bonds, so a formally empty shell has one too.", "Energies are from the valence-band top, and states are counted down to −17 eV. A shell may have gaps between its marks, so its centre is a mean and needn't be a level. Weight in a distant band can pull a mark far out, and the centre too.", "The shares of the highest filled and the lowest empty state are means over any states that are degenerate with them. Those within 0.3 eV can differ, since a flatter band nearby can outweigh that state.", "The rest of the states lies in shells that aren't named, such as most elements' outer s, or in no orbital, as between the atoms. Most metals' empty p shells aren't projected on, so their neighbours' counts and shares take in part of that weight.", "The empty d shell of Ca is projected on for the shares, and not for the counts.", "The d shell of Ca is wide enough to take in part of the neighbours' states, so its weight in the filled states can be too high.", "These states are calculated without spin–orbit coupling, which would split Bi 6p and Se 4p, and could mix or swap the make-up of the band edges.", "The remaining notes are on the crystal's structure and ground state.", "The ground state's two gaps alone don't show whether spin–orbit coupling has inverted the bands.", "Without spin–orbit coupling, the gap in r²SCAN+rVV10 of a compound of Pb, Bi or Po can be far wider than the real one, as it is in PbTe and Bi₂Te₃.", "With spin–orbit coupling a gap in r²SCAN+rVV10 is usually too narrow, unless the bands are inverted, so it needn't be nearer the real one than the gap without."], "caution": "The crystal's structure or ground state is in some doubt; see the notes after the results.", "structure": {"cell": {"a": 4.1, "b": 13.604, "c": 14.118}, "sites": [["Ca", "4c", 0, 0.1145, 0.25], ["Bi", "8f", 0, 0.3654, 0.0734], ["Se", "4a", 0, 0, 0], ["Se", "4c", 0, 0.4649, 0.25], ["Se", "8f", 0, 0.2778, 0.6214]], "relaxed_in": "r²SCAN+rVV10", "starting_structure": "a calculated one from the Alexandria database"}, "values": {"filled_shells": {"Bi 6s": {"electrons_per_atom": 2.0, "centre_eV": -10.27, "lower_mark_eV": -13.5, "upper_mark_eV": -3.4}, "Bi 6p": {"electrons_per_atom": 2.3, "centre_eV": null, "lower_mark_eV": null, "upper_mark_eV": -2.0}, "Se 4p": {"electrons_per_atom": 4.8, "centre_eV": -2.09, "lower_mark_eV": -4.4, "upper_mark_eV": -0.6}}, "shares_within_0.3_eV_of_the_valence_band_top_percent": {"Se 4p": 83, "Bi 6s": 11, "Bi 6p": 2, "Ca 3d": 2, "the rest": 2}, "shares_within_0.3_eV_of_the_conduction_band_bottom_percent": {"Bi 6p": 64, "Se 4p": 15, "Ca 3d": 3, "Bi 6s": 1, "the rest": 17}, "shares_of_the_highest_filled_state_percent": {"Se 4p": 88, "Bi 6s": 10, "Bi 6p": 1, "Ca 3d": 1, "the rest": 1}, "shares_of_the_lowest_empty_state_percent": {"Bi 6p": 73, "Se 4p": 7, "Bi 6s": 1, "the rest": 19}}, "ground_state": {"method": "r²SCAN+rVV10", "program": "our DFT code", "energy_above_hull_meV_per_atom": 63, "magnetic_order": "none"}, "notes_on_the_results": {"notes": ["Part of Bi 6p lies far down, among the s bands, which pull its lower mark down to −11.4 eV, and can pull its centre too, which comes out at −4.13 eV, so neither is given as a value.", "The remaining notes are on the crystal's structure and ground state.", "Another structure of this formula, one from Alexandria in space group R-3m, lies 44 meV per atom below the crystal."]}, "run_times": {"this_property": ["Our DFT code, r²SCAN+rVV10 single point with density of states, 2 runs (14 atoms, 147 k-points, 784-point k-mesh for the density of states): 37 to 38 s each on 16 vCPUs (AMD EPYC).", "Of these, the runs added for the analysis of the shells (methods run: r²SCAN+rVV10) used 9.9 vCPU-minutes.", "Of these, the runs added for the analysis of the band edges (methods run: r²SCAN+rVV10) used 10 vCPU-minutes.", "A calculation may also rest on runs that weren't added for it."]}}